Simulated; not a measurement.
{"formula": "Sr2MnHfO6", "space_group": "I4/m", "property": "lattice thermal conductivity", "of": {"temperature_K": 600}, "method": {"name": "the phonons' Boltzmann equation with three-phonon, four-phonon and isotope scattering but none by spins, and wave-like tunnelling between branches, on forces from r²SCAN+U", "program": "The DFT code, phono3py 4.13 and FourPhonon 1.3, with our own scripts for the force constants", "known_error": "In our test of r²SCAN near 300 K on 7 crystals with such strongly damped phonons, it was typically a factor of 1.4 from the measured value, and mostly too low. None of those was a metal or a magnet, or held hydrogen."}, "notes": ["The crystal is taken as perfectly ordered, and any mixing of its elements on one kind of site, as in a solid solution, would usually lower the conductivity, and greatly if their masses differ widely.", "The conductivity is a mean over directions, for the perfect lattice as it is at 0 K, whether or not that survives to this temperature.", "The force constants were fitted to the forces in 64 randomly displaced supercells, with Born charges found by perturbation theory with PBEsol+U, on the crystal as relaxed in that, with a U of 3.9 eV on Mn.", "The forces are those of the antiferromagnetic state that was calculated, at 0 K. Heat that the spins carry is left out, and so is their scattering of phonons. That scattering would lower the lattice's part, above all where the spins are disordered. In our test at 300 K, MnF₂, MnO and MnTe, and NiO and Fe₂O₃ with a U, came out at 0.7 to 1.4 times their measured conductivities, but Cr₂O₃ at 3.4 times.", "The strongest bonds set the cubic forces' share, which says little of a loosely held atom.", "The carriers' medians are weighted by the heat that each mode carries, and that of the free path needn't be the product of the other two. These medians follow whichever modes still carry the heat, so more scattering can raise them.", "Branches are counted from the lowest at each wavevector.", "The phonons' mesh has 810 wavevectors, and a listed mode's share of the heat is that of all its equivalent wavevectors together. The modes nearest Γ also stand for the longer waves that the mesh misses, so their shares, and those of the lowest frequencies, depend on the mesh. The four-phonon rates are sampled at random, so the lifetime and share of a mode that is scattered mostly that way can be far off.", "Tunnelling between branches is in the conductivity, and is left out of the shares of the heat and of the medians.", "An element's sites are numbered in the order in which the structure lists them.", "The heat capacity and the diffusivity too are the vibrations' alone.", "Wavevectors q are in the reciprocal axes of the conventional cell.", "The values leave out spin–orbit coupling.", "The remaining notes are on the crystal's structure and ground state.", "In our tests on oxides, the gap in r²SCAN with a U missed measured ones by 0.5 eV on average, and was about as often too wide as too narrow.", "r²SCAN+U can choose the wrong magnetic order, or give one to a crystal that really has none."], "caution": "Some of these results are doubtful; see the notes after them.", "values": {"conductivity_W_per_m_K": 2.3, "conductivity_by_axis_W_per_m_K": {"a": 2.2, "b": 2.2, "c": 2.5}, "isotopically_pure_conductivity_W_per_m_K": 2.3, "conductivity_in_100_nm_grains_W_per_m_K": 2.3, "conductivity_by_axis_within_one_100_nm_grain_W_per_m_K": {"a": 2.2, "b": 2.2, "c": 2.4}, "frequency_below_which_heat_is_carried_in_100_nm_grains_cm-1": {"50%": 160, "90%": 413}, "percent_of_heat_by_the_lowest_three_branches_in_100_nm_grains": 34, "lattice_thermal_diffusivity_mm2_per_s": 0.74, "isochoric_heat_capacity_MJ_per_m3_K": 3.16, "heat_carriers": {"median_free_path_nm": 1.2, "median_speed_km_per_s": 2.6, "median_lifetime_ps": 0.49, "percent_of_heat_capacity_that_carries_half_the_heat": 9.9}, "frequency_below_which_heat_is_carried_cm-1": {"50%": 155, "90%": 408}, "percent_of_heat_by_frequency_cm-1": {"0 to 50": 13, "50 to 100": 25, "100 to 150": 9, "150 to 200": 18, "200 to 250": 8, "250 to 300": 4, "300 to 350": 4, "350 to 400": 7, "400 to 450": 5, "450 to 500": 2, "over 500": 5}, "percent_of_heat_by_branch": {"1": 13, "2": 17, "3": 6, "4": 5, "5": 2, "6": 1, "7 to 30": 55}, "modes_that_carry_the_most_heat": [{"branch": 2, "at": "q = (1/9, 0, 0)", "equivalent_wavevectors": 4, "frequency_cm-1": 29, "speed_km_per_s": 4.1, "lifetime_ps": 8.7, "percent_of_heat": 2.5}, {"branch": 3, "at": "q = (1/9, 0, 0)", "equivalent_wavevectors": 4, "frequency_cm-1": 45, "speed_km_per_s": 6.5, "lifetime_ps": 2.2, "percent_of_heat": 1.6}, {"branch": 2, "at": "q = (1/9, 0, 1/5)", "equivalent_wavevectors": 8, "frequency_cm-1": 41, "speed_km_per_s": 3.6, "lifetime_ps": 3.0, "percent_of_heat": 1.4}, {"branch": 1, "at": "q = (1/9, 0, 1/5)", "equivalent_wavevectors": 8, "frequency_cm-1": 40, "speed_km_per_s": 3.4, "lifetime_ps": 3.1, "percent_of_heat": 1.3}, {"branch": 3, "at": "q = (0, 0, 1/5)", "equivalent_wavevectors": 2, "frequency_cm-1": 58, "speed_km_per_s": 6.4, "lifetime_ps": 2.6, "percent_of_heat": 1.2}, {"branch": 1, "at": "q = (0, 0, 1/5)", "equivalent_wavevectors": 2, "frequency_cm-1": 30, "speed_km_per_s": 3.6, "lifetime_ps": 7.5, "percent_of_heat": 1.1}, {"branch": 2, "at": "q = (0, 0, 1/5)", "equivalent_wavevectors": 2, "frequency_cm-1": 30, "speed_km_per_s": 3.6, "lifetime_ps": 7.5, "percent_of_heat": 1.1}, {"branch": 2, "at": "q = (1/9, 1/9, 0)", "equivalent_wavevectors": 4, "frequency_cm-1": 36, "speed_km_per_s": 3.5, "lifetime_ps": 5.6, "percent_of_heat": 1.1}], "heat_capacity_weighted_anharmonic_linewidth_percent_of_frequency": 6.2, "cubic_forces_at_classical_thermal_displacements_percent_of_harmonic": 17, "four_phonon_percent_of_heat_carrying_phonons_scattering": 24, "tunnelling_percent_of_conductivity": 29}, "structure": {"cell": {"a": 5.566, "c": 7.919}, "sites": [["Sr", "4d", 0, 0.5, 0.25], ["Mn", "2a", 0, 0, 0], ["Hf", "2b", 0, 0, 0.5], ["O", "4e", 0, 0, 0.2404], ["O", "8h", 0.2144, 0.266, 0]], "relaxed_in": "r²SCAN+U (U = 1.7 eV on Mn)", "starting_structure": "a calculated one, made by putting other elements into a structure from the Materials Project or the Crystallography Open Database and relaxing it with the learned potential PET-OMat"}, "ground_state": {"method": "r²SCAN+U", "program": "dft", "energy_above_hull_meV_per_atom": 0, "magnetic_order": "antiferromagnetic"}, "notes_on_the_results": {"notes": ["The conductivity would be 29% higher without four-phonon scattering, and 3% lower in the relaxation-time approximation.", "Our own correction for the longest sound waves, which phono3py's mesh samples poorly, gives 5% of the conductivity.", "The grains' walls are taken to scatter every phonon. The conductivity in grains includes 0.69 W/(m K) of tunnelling, which was calculated again with the walls' scattering added to the modes' widths. The values by axis within one grain include tunnelling.", "Tunnelling isn't calculated again for the mean values without four-phonon scattering and with one isotope of each element, but is held at 0.69 W/(m K).", "By the fitted force constants, the lowest optical mode at Γ is 36 cm⁻¹, with 98% of its kinetic energy on O (52% on O1 and 47% on O2); and the lowest mode of the waves that double the cell, at q = (1/2, 1/2, 0), is 54 cm⁻¹, with 77% of its kinetic energy on O (39% on O1 and 38% on O2) and 23% on Sr. Under 40 cm⁻¹ the fit can be off by tens of cm⁻¹, and can hide a weak instability. A mode can be low because its atoms are heavy, so these shares needn't show which atom is held most loosely.", "At 600 K its phonons are strongly damped. Heat then also shifts their frequencies, which is left out, and can change the value by a third or more.", "A separate calculation of its harmonic spectrum, by frozen waves, found no imaginary mode at its own wavevectors.", "The remaining notes are on the crystal's structure and ground state.", "In rougher runs, whose k-points may differ, another magnetic order lies only 0.8 meV per Mn above the one that is given, and has a gap in r²SCAN+U that is about 0.4 eV wider."]}, "run_times": {"this_property": ["Drawing of randomly displaced supercells: 2 s on 4 vCPUs (Intel Xeon).", "r²SCAN+U single point, 68 runs (spin-polarised): from 15 s (60 atoms, 6 k-points) to 57 s (100 atoms, 2×2×2 k-mesh) on 16 vCPUs (AMD EPYC), summing to 35 min.", "PBEsol+U single point, 2 runs (20 atoms, spin-polarised): 13 s (36 k-points) and 21 s (150 k-points) on 4 vCPUs (AMD EPYC).", "PBEsol+U relaxation (20 atoms, 36 k-points, spin-polarised, 4 steps): 10 s on 16 vCPUs (AMD EPYC).", "PBEsol+U single point with band energies, 2 runs (20 atoms, 150 k-points, spin-polarised): 17 s (bands at 54 k-points) and 18 s (bands at 30 k-points) on 16 vCPUs (AMD EPYC).", "PBEsol+U DFPT permittivity and Born charges with their ground state (20 atoms, 64 k-points, further k-points of its own for the field's response, spin-polarised): 55 s on 16 vCPUs (AMD EPYC).", "phono3py and FourPhonon, phonon Boltzmann transport with three-phonon scattering and randomly sampled four-phonon processes, after a fit of force constants to given forces (10 atoms, 810 three-phonon q-points): 3.0 min on 16 vCPUs (AMD EPYC).", "Together these used 11 vCPU-hours."]}}